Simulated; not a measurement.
{"formula": "HoIr2Si2", "space_group": "I4/mmm", "property": "optical response and colour of a metal", "method": {"name": "r²SCAN", "program": "our DFT code", "known_error": "In our tests on 21 metals, its reflectance near 633 nm missed the measured one by 4 percentage points in the median, but by 19 to 28 in copper, TiN and AuAl₂, and in an earlier test by 38 in VN."}, "notes": ["The spectrum is that of independent particles, without local fields or spin–orbit coupling. The free electrons' damping isn't calculated, but taken as 0.1 eV. The transitions between bands are smeared by 0.1 eV, and their lifetimes, which would smooth peaks and dips, are left out.", "A reflectance is a flat surface's at normal incidence, and the colour is that of its mirror reflection in daylight. They and ε are means over polarisations. The film is free-standing and has that mean ε, and the sunlight is AM1.5G. The sphere is far smaller than the wavelength, and a value for a range is a mean over photon energy.", "The 4f electrons of Ho are held in the core, so every transition from or to them is missing.", "The lowest plasmon is taken as the first energy at which ε₁ rises through zero with an ε₂ under 2, or under 5 if that zero is sharp. The strongest peak of energy loss can lie far higher. Over 8 eV ε₁ often grazes zero, so the plasmon can be many eV wide, and another zero could have counted. Its energy hasn't been tested against measurement.", "The remaining notes are on the crystal's structure and ground state.", "Ho is calculated as trivalent, with its 4f electrons held in the core, so their moment and levels are left out. Its PAW file is pslibrary's, regenerated with an added f projector that was set by agreement with VASP.", "The ground state's values with spin–orbit coupling are our DFT code's without it, plus the changes that VASP finds in r²SCAN, since our DFT code can't add it with our PAW files that hold 4f electrons in the core."], "caution": "The crystal's structure or ground state is in some doubt; see the notes after the results.", "values": {"unscreened_plasma_energy_of_free_electrons_eV": 4.53, "least_unscreened_plasma_energy_over_polarisations_eV": 3.92, "polarisation_of_plasmon_and_onset": "along c", "lowest_plasmon_eV": 18.47, "interband_onset_eV": null, "reflectance_percent": {"450 nm": 44, "550 nm": 46, "633 nm": 52, "650 nm": 52}, "permittivity_at_633_nm": {"ε1": 2.7, "ε2": 15}, "interband_ε2": {"0.5 eV": 20, "0.75 eV": 23, "1 eV": 23, "1.25 eV": 27, "1.5 eV": 18, "2 eV": 15, "3 eV": 12, "5 eV": 8.8}, "colour_CIELAB": {"L*": 74, "a*": 5, "b*": 4, "C*": 6}, "sunlight_absorbed_by_an_opaque_piece_percent": 47, "daylight_through_a_10_nm_film_percent": 32, "width_of_hyperbolic_range_eV": 0.0, "absorption_of_a_small_sphere_in_water_um2_per_um3": {"400 to 700 nm": 18, "700 to 1350 nm": 5.3}, "mean_interband_ε2_from_800_to_2500_nm": 23}, "structure": {"cell": {"a": 4.053, "c": 9.884}, "sites": [["Ho", "2a", 0, 0, 0], ["Ir", "4d", 0, 0.5, 0.25], ["Si", "4e", 0, 0, 0.3785]], "relaxed_in": "r²SCAN", "starting_structure": "a calculated one from the Materials Project"}, "ground_state": {"method": "r²SCAN", "program": "our DFT code", "energy_above_hull_meV_per_atom": 0, "magnetic_order_without_4f_moments": "none"}, "notes_on_the_results": {"notes": ["The free electrons' plasma energy is 4.53 eV (3.9 across c and 5.5 along c). The plasmon is given for light polarised along c, where the crystal conducts best. That polarisation's ε₁ first rises through zero at 2.77 eV, but with an ε₂ of 6.4 that is too damped to count as a plasmon. The lowest zero that is sharp, or has little loss, is the plasmon at 18.47 eV.", "Up to 8 eV, the mean ε₂ of the transitions between bands has a local peak of 27 at 1.2 eV. For light polarised along c, the ε₂ of the transitions between bands is already over 1 at 0.3 eV, the lowest energy that is looked at, so no onset is given. A clear window, in which it stays under 1 just above the plasmon, is looked for only where the plasmon lies under 5 eV.", "At 633 nm, by axis, ε is 7.8 + 18i across c and −7.3 + 10i along c. Depending on the polarisation, it reflects 47% across c and 62% along c, a contrast of 15 points.", "The absorption of a small sphere of it in water has no strong, clear peak between 0.5 and 5 eV, but rises to 39 μm² per μm³ by 5 eV. The sphere's plasmon needs ε₁ near −3.5 and a small ε₂.", "From 0.82 eV to 2.77 eV, ε₁ is negative for one polarisation and positive for another, and that is the widest of several such stretches. But to count as hyperbolic it has to be larger in size than ε₂ in both, and no such range is 0.05 eV wide. Within that stretch it comes nearest at 1.64 eV, where ε is 8.3 + 18i across c and −13 + 14i along c.", "The remaining notes are on the crystal's structure and ground state.", "Learned potentials relaxed some other structures of this formula and put them higher, and DFT didn't calculate them, so one may still be lower."]}, "run_times": {"this_property": ["Our DFT code, r²SCAN single point with independent-particle optics (5 atoms, 864 k-points, 40 empty bands): 4.5 min on 4 vCPUs (AMD EPYC)."]}}